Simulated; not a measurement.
{"formula": "C16H12BClN2", "space_group": "P2_1", "property": "band gap", "method": {"name": "HSE06, without phonons or spin–orbit coupling, but for the values that name the coupling", "program": "dft", "known_error": ""}, "notes": ["Coordinates of k are in the reciprocal axes of the conventional cell."], "values": {"band_gap_eV": 2.69, "gap_type": "direct", "valence_top_at": "zone-boundary point k = (0.5, 0, −0.5)", "conduction_bottom_at": "zone-boundary point k = (0.5, 0, −0.5)", "least_direct_gap_eV": 2.69, "band_gap_with_spin_orbit_eV": 2.69}, "structure": {"cell": {"a": 4.574, "b": 10.213, "c": 13.319, "beta": 97.28}, "sites": [["C", "2a", 0.0092, 0, 0.1072], ["C", "2a", 0.0697, 0.1189, 0.2702], ["C", "2a", 0.0838, 0.9846, 0.0099], ["C", "2a", 0.1387, 0.103, 0.1698], ["C", "2a", 0.1655, 0.6502, 0.3755], ["C", "2a", 0.1992, 0.2192, 0.3304], ["C", "2a", 0.1983, 0.6405, 0.2737], ["C", "2a", 0.287, 0.0702, 0.9742], ["C", "2a", 0.3034, 0.7482, 0.4362], ["C", "2a", 0.3426, 0.1903, 0.1321], ["C", "2a", 0.3955, 0.3054, 0.292], ["C", "2a", 0.3757, 0.7315, 0.2329], ["C", "2a", 0.4144, 0.1709, 0.033], ["C", "2a", 0.4681, 0.292, 0.1955], ["C", "2a", 0.4758, 0.3309, 0.7088], ["C", "2a", 0.4815, 0.837, 0.3935], ["H", "2a", 0.018, 0.4067, 0.0379], ["H", "2a", 0.0886, 0.5634, 0.2276], ["H", "2a", 0.1663, 0.5485, 0.6234], ["H", "2a", 0.146, 0.2307, 0.4069], ["H", "2a", 0.2669, 0.3448, 0.9014], ["H", "2a", 0.2761, 0.7539, 0.5157], ["H", "2a", 0.3481, 0.055, 0.899], ["H", "2a", 0.3726, 0.8567, 0.8324], ["H", "2a", 0.394, 0.7244, 0.1527], ["H", "2a", 0.4093, 0.4117, 0.5572], ["H", "2a", 0.418, 0.7333, 0.993], ["H", "2a", 0.4925, 0.3842, 0.3396], ["B", "2a", 0.2647, 0.4285, 0.754], ["N", "2a", 0.1273, 0.5328, 0.6953], ["N", "2a", 0.1878, 0.4174, 0.8541], ["Cl", "2a", 0.0516, 0.0361, 0.5709]], "relaxed_in": "r²SCAN+rVV10", "starting_structure": "a measured one from the Crystallography Open Database"}, "ground_state": {"method": "r²SCAN+rVV10", "program": "dft", "energy_above_hull_meV_per_atom": 208, "band_gap_eV": 2.06, "magnetic_order": "none"}, "notes_on_the_results": {"notes": ["The valence bands are as high at the zone-boundary point k = (0.5, 0, 0), to within 0.01 eV.", "Spin–orbit coupling doesn't change the gap in r²SCAN on this structure, and so is taken not to change HSE06's.", "The remaining notes are on the crystal's structure and ground state.", "Its volume ends 6% smaller than in the measured structure from which it began. The calculation leaves out thermal and zero-point expansion."]}, "run_times": {"this_property": ["HSE06 single point with band energies (64 atoms, 20 k-points, bands at 7 k-points): 53 s on 32 vCPUs (Intel Xeon).", "r²SCAN single point, 2 runs (64 atoms): 12 s (20 k-points) and 30 s (72 k-points) on 16 vCPUs (Intel Xeon).", "r²SCAN single point with band energies, 2 runs (64 atoms, 20 k-points): 27 s (bands at 27 k-points) and 49 s (bands at 66 k-points) on 16 vCPUs (Intel Xeon).", "r²SCAN+SOC single point with band energies (64 atoms, 20 k-points, with a search for the band edges over many further k-points): 3.8 min on 16 vCPUs (Intel Xeon).", "Together these used 2.0 vCPU-hours.", "Of these, the runs added for a study of the band edges with spin–orbit coupling (methods run: r²SCAN, r²SCAN+SOC) used 91 vCPU-minutes.", "A calculation may also rest on runs that weren't added for it."]}}